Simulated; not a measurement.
{"formula": "TaSbO4", "space_group": "Pna2_1", "property": "Mössbauer parameters", "of": {"nucleus": "121Sb"}, "method": {"name": "r²SCAN", "program": "dft", "known_error": "In our tests its isomer shifts missed 16 measured ones by 0.5 mm/s on average, and its quadrupole couplings missed 83 measured ones of various elements, three of them Sb's, by 10% in the median."}, "notes": ["The parameters are for atoms at rest. Velocities are for the γ ray of 37.13 keV. The coupling is eQVzz, for the ground level's tabulated quadrupole moment Q of −543 mb (Stone, IAEA, INDC(NDS)-0833, 2021).", "The isomer shift is against InSb, from the density at the nucleus by a straight line that is fitted to the measured shifts of 16 sites. In our tests that line put InSb itself at +0.47 mm/s, and not at zero. How well it ranks similar crystals hasn't been tested.", "Spin–orbit coupling is left out, which can move the gradients at and beside Ta and Sb. In our tests it moved some heavy elements' by next to nothing, and Bi's in Bi₂Se₃ by over half.", "The remaining notes are on the crystal's structure and ground state.", "In a wide-gap oxide of Ti, V, Nb, Ta, Mo or W, the gap in r²SCAN is typically 0 to 15% below the measured edge of absorption, by our tests."], "values": {"sites": {"Sb": {"isomer_shift_mm_per_s": -5.44, "quadrupole_coupling_mm_per_s": 14.97, "Vzz_1e21_V_per_m2": -34.1, "asymmetry": 0.27, "Vzz_axis": "at 45° to its shortest bond (to O)"}}}, "structure": {"cell": {"a": 5.545, "b": 4.931, "c": 11.899}, "sites": [["Ta", "4a", 0.121, 0.0092, 0], ["Sb", "4a", 0.0324, 0.4514, 0.252], ["O", "4a", 0.0794, 0.7084, 0.4395], ["O", "4a", 0.1331, 0.2232, 0.5404], ["O", "4a", 0.1511, 0.8357, 0.8378], ["O", "4a", 0.174, 0.1658, 0.1486]], "relaxed_in": "r²SCAN", "starting_structure": "a guess, made by putting other elements into another crystal's structure, and relaxing or resizing it with learned potentials"}, "ground_state": {"method": "r²SCAN", "program": "dft", "energy_above_hull_meV_per_atom": 0, "magnetic_order": "none"}, "notes_on_the_results": {"notes": ["By Löwdin's projections, Sb's valence shell holds 1.74 s and 1.78 p electrons, of which the p orbital along the axis of Vzz holds 0.79 electrons, and the two across it 0.50 each on average. These counts move charge from anions to cations, so they compare only between sites with like neighbours, and to about 0.03 electron. In our tests such counts followed large changes of a gradient, but not always those of about 10%. In a few test crystals an s electron was worth about −19 mm/s of shift, and a p electron +1."]}, "run_times": {"this_property": ["r²SCAN single point with electric field gradients (24 atoms, 120 k-points): 49 s on 4 vCPUs (AMD EPYC).", "r²SCAN single point (24 atoms, 120 k-points): 65 s on 4 vCPUs (AMD EPYC).", "Together these used 7.6 vCPU-minutes."]}}